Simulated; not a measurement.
{"formula": "HoN", "space_group": "Fm-3m", "property": "the gap and the moments in a hybrid functional", "method": {"name": "a hybrid functional, starting from the crystal as relaxed in r²SCAN", "program": "dft", "settings": {"hybrid": "r2SCANh"}, "run_in": "r²SCANh", "as_run": ["The DFT code calculated the crystal as relaxed in r²SCAN, with no atom moved, in r²SCANh, which has 10% exact exchange at every range, with the rest of exchange and correlation from r²SCAN."], "in_general": "Bands and any moments are made self-consistent in the hybrid from the ground state's magnetic order, with atoms held and without spin–orbit coupling. The less a crystal screens, the more exact exchange it needs. In our tests against 125 nonmagnetic solids' measured gaps, HSE06 was mostly nearer where PBE0 gave under 5 eV, which averaged 0.5 too wide. PBE0 was nearer above. Beyond 6.5 eV both fell short. The DFT code gives the levels and the moments, and our own scripts find the band edges among them.", "caveats": ["The 4f electrons of Ho are held in the core, so these bands lack their levels, some of which may really lie inside a gap.", "Our PAW files hold the 4f electrons of Ho in the core, as those of a trivalent ion, so its 4f moments and levels are left out unless a method treats that shell by name."]}, "notes": ["The DFT code calculated the crystal as relaxed in r²SCAN, with no atom moved, in r²SCANh, which has 10% exact exchange at every range, with the rest of exchange and correlation from r²SCAN.", "The 4f electrons of Ho are held in the core, so these bands lack their levels, some of which may really lie inside a gap."], "structure": {"cell": {"a": 4.85}, "sites": [["Ho", "4a", 0, 0, 0], ["N", "4b", 0.5, 0.5, 0.5]], "relaxed_in": "r²SCAN", "starting_structure": "a measured one from the Crystallography Open Database"}, "values": {"band_gap_by_r²SCANh_in_eV": 0.95}, "notes_on_the_results": {"notes": ["Band gap (r²SCANh): 0.95 eV, indirect, from Γ to X. The least direct gap is 1.38 eV, at X. r²SCAN's own gap is 0.41 eV, and its least direct gap is 0.81 eV."]}, "run_times": {"this_calculation": ["r²SCANh single point (2 atoms, 8×8×8 k-mesh): 3 s on 16 vCPUs (AMD EPYC)."]}}